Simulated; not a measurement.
{"formula": "BiIn2GaS6", "space_group": "P2_1/m", "property": "infrared spectrum", "method": {"name": "r²SCAN+rVV10, from the harmonic vibrations at Γ and the Born charges, with the response to a field in r²SCAN", "program": "dft", "known_error": "In our tests of r²SCAN on 200 measured infrared and Raman lines of 41 crystals, half of the frequencies were within 1.6% and nine in ten within 7%, soft ones worst, but no intensity was compared with a measurement."}, "notes": ["By symmetry, the optical modes are 20Ag + 10Bg, seen in Raman spectra alone; and 9Au + 18Bu, seen in infrared spectra alone.", "Only a few kinds of bond are examined in naming a mode's motion, so it may also stretch others.", "The lines are at their harmonic, transverse frequencies. Stability away from Γ wasn't calculated. Intensities are areas, averaged over directions and for a mole of the formula as it's written. A relative one has the largest as 100, and is null where symmetry forbids the line. Brackets give the direction of the field that is absorbed. Only the main shares of the kinetic energy are given.", "The values leave out spin–orbit coupling.", "The remaining notes are on the crystal's structure and ground state.", "Without spin–orbit coupling, the gap in r²SCAN+rVV10 of a compound of Pb, Bi or Po can be far wider than the real one, as it is in PbTe and Bi₂Te₃.", "With spin–orbit coupling a gap in r²SCAN+rVV10 is usually too narrow, so it needn't be nearer the real one than the gap without."], "structure": {"cell": {"a": 11.186, "b": 3.8, "c": 12.283, "beta": 116.81}, "sites": [["Bi", "2e", 0.0936, 0.25, 0.388], ["In", "2e", 0.2401, 0.25, 0.7764], ["In", "2e", 0.4498, 0.25, 0.3563], ["Ga", "2e", 0.6666, 0.25, 0.9058], ["S", "2e", 0.0109, 0.25, 0.7803], ["S", "2e", 0.2381, 0.25, 0.1309], ["S", "2e", 0.4584, 0.25, 0.7336], ["S", "2e", 0.6418, 0.25, 0.0769], ["S", "2e", 0.656, 0.25, 0.5688], ["S", "2e", 0.8593, 0.25, 0.396]], "relaxed_in": "r²SCAN+rVV10", "starting_structure": "a calculated one from the Materials Project"}, "values": {"infrared_active_lines": 27, "strongest_line_cm-1": 139, "its_intensity_km_per_mol": 818, "total_intensity_km_per_mol": 4697, "highest_polar_longitudinal_frequency_cm-1": 414, "lines": [{"frequency_cm-1": 38, "symmetry": "Bg", "relative_intensity": null, "raman_active": true, "kinetic_energy": "Bi 92%"}, {"frequency_cm-1": 41, "symmetry": "Ag", "relative_intensity": null, "raman_active": true, "kinetic_energy": "Bi 49%, In 33%"}, {"frequency_cm-1": 42, "symmetry": "Au (∥ b)", "relative_intensity": 2, "raman_active": false, "kinetic_energy": "Bi 44%, In 28%, S 19%"}, {"frequency_cm-1": 44, "symmetry": "Bu (⊥ b)", "relative_intensity": 1, "raman_active": false, "kinetic_energy": "Bi 49%, S 23%, In 20%"}, {"frequency_cm-1": 56, "symmetry": "Ag", "relative_intensity": null, "raman_active": true, "kinetic_energy": "Bi 64%, S 16%"}, {"frequency_cm-1": 63, "symmetry": "Ag", "relative_intensity": null, "raman_active": true, "kinetic_energy": "Ga 44%, S 30%, Bi 21%"}, {"frequency_cm-1": 65, "symmetry": "Bg", "relative_intensity": null, "raman_active": true, "kinetic_energy": "In 50%, Ga 27%, S 23%"}, {"frequency_cm-1": 67, "symmetry": "Au (∥ b)", "relative_intensity": 0, "raman_active": false, "kinetic_energy": "In 65%, Bi 18%, S 16%"}, {"frequency_cm-1": 67, "symmetry": "Ag", "relative_intensity": null, "raman_active": true, "kinetic_energy": "In 53%, S 19%"}, {"frequency_cm-1": 67, "symmetry": "Bu (⊥ b)", "relative_intensity": 11, "raman_active": false, "kinetic_energy": "Ga 33%, Bi 28%, S 25%"}, {"frequency_cm-1": 73, "symmetry": "Bg", "relative_intensity": null, "raman_active": true, "kinetic_energy": "In 74%, S 17%"}, {"frequency_cm-1": 76, "symmetry": "Bu (⊥ b)", "relative_intensity": 2, "raman_active": false, "kinetic_energy": "In 49%, S 25%, Ga 15%"}, {"frequency_cm-1": 83, "symmetry": "Ag", "relative_intensity": null, "raman_active": true, "kinetic_energy": "In 72%, S 16%"}, {"frequency_cm-1": 90, "symmetry": "Bu (⊥ b)", "relative_intensity": 7, "raman_active": false, "kinetic_energy": "In 70%, S 20%"}, {"frequency_cm-1": 95, "symmetry": "Au (∥ b)", "relative_intensity": 1, "raman_active": false, "kinetic_energy": "Ga 53%, In 24%, S 22%"}, {"frequency_cm-1": 98, "symmetry": "Bg", "relative_intensity": null, "raman_active": true, "kinetic_energy": "Ga 42%, In 41%, S 18%"}, {"frequency_cm-1": 106, "symmetry": "Ag", "relative_intensity": null, "raman_active": true, "kinetic_energy": "In 35%, S 35%, Ga 21%"}, {"frequency_cm-1": 117, "symmetry": "Bu (⊥ b)", "relative_intensity": 0, "raman_active": false, "kinetic_energy": "In 47%, Bi 30%, S 20%"}, {"frequency_cm-1": 123, "symmetry": "Ag", "relative_intensity": null, "raman_active": true, "kinetic_energy": "In 53%, S 25%, Bi 22%"}, {"frequency_cm-1": 134, "symmetry": "Bu (⊥ b)", "relative_intensity": 3, "raman_active": false, "kinetic_energy": "S 39%, In 36%, Ga 25%"}, {"frequency_cm-1": 139, "symmetry": "Au (∥ b)", "relative_intensity": 100, "raman_active": false, "kinetic_energy": "S 87%"}, {"frequency_cm-1": 158, "symmetry": "Ag", "relative_intensity": null, "raman_active": true, "kinetic_energy": "In 66%, S 26%"}, {"frequency_cm-1": 178, "symmetry": "Au (∥ b)", "relative_intensity": 15, "raman_active": false, "kinetic_energy": "S 94%"}, {"frequency_cm-1": 186, "symmetry": "Bg", "relative_intensity": null, "raman_active": true, "kinetic_energy": "S 98%"}, {"frequency_cm-1": 196, "symmetry": "Bg", "relative_intensity": null, "raman_active": true, "kinetic_energy": "S 99%"}, {"frequency_cm-1": 197, "symmetry": "Ag", "relative_intensity": null, "raman_active": true, "kinetic_energy": "S 87%"}, {"frequency_cm-1": 199, "symmetry": "Bu (⊥ b)", "relative_intensity": 79, "raman_active": false, "kinetic_energy": "S 81%"}, {"frequency_cm-1": 208, "symmetry": "Ag", "relative_intensity": null, "raman_active": true, "kinetic_energy": "S 87%"}, {"frequency_cm-1": 212, "symmetry": "Bu (⊥ b)", "relative_intensity": 49, "raman_active": false, "kinetic_energy": "S 87%"}, {"frequency_cm-1": 216, "symmetry": "Au (∥ b)", "relative_intensity": 60, "raman_active": false, "kinetic_energy": "S 79%, In 18%"}, {"frequency_cm-1": 219, "symmetry": "Bu (⊥ b)", "relative_intensity": 37, "raman_active": false, "kinetic_energy": "S 79%, In 15%"}, {"frequency_cm-1": 221, "symmetry": "Bg", "relative_intensity": null, "raman_active": true, "kinetic_energy": "S 91%"}, {"frequency_cm-1": 224, "symmetry": "Au (∥ b)", "relative_intensity": 17, "raman_active": false, "kinetic_energy": "S 95%"}, {"frequency_cm-1": 227, "symmetry": "Bu (⊥ b)", "relative_intensity": 18, "raman_active": false, "kinetic_energy": "S 70%, In 24%"}, {"frequency_cm-1": 230, "symmetry": "Ag", "relative_intensity": null, "raman_active": true, "kinetic_energy": "S 74%, In 17%"}, {"frequency_cm-1": 232, "symmetry": "Bg", "relative_intensity": null, "raman_active": true, "kinetic_energy": "S 86%"}, {"frequency_cm-1": 236, "symmetry": "Bu (⊥ b)", "relative_intensity": 48, "raman_active": false, "kinetic_energy": "S 79%"}, {"frequency_cm-1": 239, "symmetry": "Ag", "relative_intensity": null, "raman_active": true, "kinetic_energy": "S 84%"}, {"frequency_cm-1": 254, "symmetry": "Ag", "relative_intensity": null, "raman_active": true, "kinetic_energy": "S 91%"}, {"frequency_cm-1": 261, "symmetry": "Au (∥ b)", "relative_intensity": 22, "raman_active": false, "kinetic_energy": "S 83%, In 16%"}, {"frequency_cm-1": 264, "symmetry": "Bu (⊥ b)", "relative_intensity": 7, "raman_active": false, "kinetic_energy": "S 90%"}, {"frequency_cm-1": 271, "symmetry": "Bu (⊥ b)", "relative_intensity": 7, "raman_active": false, "kinetic_energy": "S 87%"}, {"frequency_cm-1": 274, "symmetry": "Ag", "relative_intensity": null, "raman_active": true, "kinetic_energy": "S 88%"}, {"frequency_cm-1": 275, "symmetry": "Bg", "relative_intensity": null, "raman_active": true, "kinetic_energy": "S 84%"}, {"frequency_cm-1": 277, "symmetry": "Ag", "relative_intensity": null, "raman_active": true, "kinetic_energy": "S 89%"}, {"frequency_cm-1": 285, "symmetry": "Bu (⊥ b)", "relative_intensity": 5, "raman_active": false, "kinetic_energy": "S 87%"}, {"frequency_cm-1": 297, "symmetry": "Ag", "relative_intensity": null, "raman_active": true, "kinetic_energy": "S 84%"}, {"frequency_cm-1": 298, "symmetry": "Bu (⊥ b)", "relative_intensity": 3, "raman_active": false, "kinetic_energy": "S 92%"}, {"frequency_cm-1": 304, "symmetry": "Ag", "relative_intensity": null, "raman_active": true, "kinetic_energy": "S 95%"}, {"frequency_cm-1": 305, "symmetry": "Au (∥ b)", "relative_intensity": 27, "raman_active": false, "kinetic_energy": "S 77%, Ga 23%", "motion": "stretches Ga–S"}, {"frequency_cm-1": 306, "symmetry": "Bg", "relative_intensity": null, "raman_active": true, "kinetic_energy": "S 78%, Ga 22%", "motion": "stretches Ga–S"}, {"frequency_cm-1": 316, "symmetry": "Bu (⊥ b)", "relative_intensity": 2, "raman_active": false, "kinetic_energy": "S 85%", "motion": "stretches Ga–S"}, {"frequency_cm-1": 320, "symmetry": "Ag", "relative_intensity": null, "raman_active": true, "kinetic_energy": "S 78%, Ga 16%"}, {"frequency_cm-1": 330, "symmetry": "Ag", "relative_intensity": null, "raman_active": true, "kinetic_energy": "S 88%", "motion": "stretches Ga–S"}, {"frequency_cm-1": 339, "symmetry": "Bu (⊥ b)", "relative_intensity": 19, "raman_active": false, "kinetic_energy": "S 80%, Ga 16%", "motion": "stretches Ga–S"}, {"frequency_cm-1": 393, "symmetry": "Ag", "relative_intensity": null, "raman_active": true, "kinetic_energy": "S 76%, Ga 23%", "motion": "stretches Ga–S"}, {"frequency_cm-1": 400, "symmetry": "Bu (⊥ b)", "relative_intensity": 31, "raman_active": false, "kinetic_energy": "S 76%, Ga 23%", "motion": "stretches Ga–S"}]}, "ground_state": {"method": "r²SCAN+rVV10", "program": "dft", "energy_above_hull_meV_per_atom": 0, "magnetic_order": "none"}, "notes_on_the_results": {"notes": ["The Born charges, as means over directions and each element's atoms, are 4.17 for Bi, 3.65 for In, 2.66 for Ga and −2.35 for S. A line's dipole needn't follow from the mean Born charges, since their principal values run from 2.50 to 5.59 for Bi, from 2.57 to 4.62 for In, from 1.40 to 3.64 for Ga and from −3.61 to −0.91 for S."]}, "run_times": {"this_property": ["r²SCAN+rVV10 finite-difference Γ-point phonons with their ground state (20 atoms, 40 k-points): 4.5 min on 16 vCPUs (AMD EPYC).", "r²SCAN DFPT permittivity and Born charges with their ground state (20 atoms, 40 k-points, further k-points of its own for the field's response): 4.7 min on 4 vCPUs (Intel Xeon 6975P-C).", "Together these used 91 vCPU-minutes."]}}